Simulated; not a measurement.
{"formula": "Pr5Ga3", "space_group": "I4/mcm", "property": "magnetic ground state among collinear orders", "method": {"name": "r²SCAN", "program": "our DFT code", "known_error": "On metals with no moment on V to Ni or in an f shell in our tests, it told rightly whether a magnet has a net moment or is an antiferromagnet in 4 of 7, gave moments to 7 of 18 that have no magnetic order, and made weak magnets' moments several times too large. Its competing phases and elements may have used any of our builds. Put on one zero, their energies agreed within 0.13 meV per atom in nine of ten, but about one magnetic run in fifty ended in another state."}, "notes": ["The moments are spins alone, and a site's is that within a sphere whose radius is about 0.4 of its atom's shortest bond.", "A label such as Pr1 counts that element's sites, in the structure's order.", "The polarisation is averaged over about 0.1 eV.", "Pr is calculated as trivalent, with its 4f electrons held in the core, so their moment and levels are left out. Its PAW file is pslibrary's, regenerated with an added f projector that was set by agreement with VASP."], "caution": "Some of these results are doubtful; see the notes after them.", "values": {"magnetic_order_without_4f_moments": "ferromagnetic", "kind_of_order_is_decided_in_this_method": true, "net_moment_without_4f_moments_μB_per_formula_unit": 0.5, "magnetisation_without_4f_moments_T": 0.025, "site_moments_without_4f_moments_μB": {"Pr1": 0.12, "Pr2": 0.03}, "spin_polarisation_at_fermi_level_percent_without_4f_moments": 16, "list_of_orders": [{"order": "parallel spins", "energy_meV_per_magnetic_atom": 0}, {"order": "no moments", "energy_meV_per_magnetic_atom": 6.6}]}, "structure": {"cell": {"a": 12.157, "c": 6.17}, "sites": [["Pr", "4b", 0, 0.5, 0.25], ["Pr", "16k", 0.0887, 0.2136, 0], ["Ga", "4a", 0, 0, 0.25], ["Ga", "8h", 0.1582, 0.6582, 0]], "relaxed_in": "r²SCAN", "starting_structure": "a calculated one from the Materials Project"}, "ground_state": {"method": "r²SCAN", "program": "our DFT code", "energy_above_hull_meV_per_atom": 19}, "notes_on_the_results": {"notes": ["By their coarse meshes of k-points, the list's energies can be several meV off.", "Its only moments lie outside the 4f shells of Pr. The real crystal's order would be set by the 4f moments, which are left out.", "The crystal lies 19 meV per atom above another structure of this formula, a measured one (COD 1523403) in space group P4/ncc.", "DFT often gives a metal weak moments, outside its 4f shells, that the real one lacks, so this one's may not be real. In the real crystal, ordered 4f spins can induce such weak moments, and set their order.", "This is the lowest state found from six collinear starts. The list's distances and energies, per magnetic atom, are from rougher runs with fewer k-points, on the structure relaxed from parallel spins. With the full k-points, and relaxed only where that promised a gain, the best other state lies 5.3 meV per magnetic atom higher. Most of the moment lies outside the spheres of the atoms that count as magnetic, so these energies aren't couplings between those atoms' spins. The atoms that count as magnetic here are 1/5 of the Pr."]}}